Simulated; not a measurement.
{"formula": "GdYO2", "space_group": "R-3m", "property": "altermagnetism and spin splitting", "method": {"name": "r²SCAN", "program": "dft", "known_error": "Its classing of a given order agreed with a second analysis for all 137 antiferromagnets in our tests, so it is as sure as the calculated order and structure."}, "notes": ["These values belong to the calculated collinear order, which may well not be the real one, and another order would have others.", "The remaining notes are on the crystal's structure and ground state.", "A non-collinear magnetic order, of which none was calculated, may be lower.", "Without a U, r²SCAN can turn an insulating oxide or halide with moments into a metal.", "r²SCAN can choose the wrong magnetic order in a metal."], "caution": "The crystal's structure or ground state is in some doubt; see the notes after the results.", "structure": {"cell": {"a": 3.586, "c": 19.66}, "sites": [["Gd", "3a", 0, 0, 0], ["Y", "3b", 0, 0, 0.5], ["O", "6c", 0, 0, 0.1136]], "relaxed_in": "r²SCAN", "starting_structure": "a calculated one from the Alexandria database"}, "values": {"is_altermagnet": false, "largest_spin_moment_within_a_sphere_μB": 6.91}, "ground_state": {"method": "r²SCAN", "program": "dft", "energy_above_hull_meV_per_atom": 103, "magnetic_order": "antiferromagnetic"}, "notes_on_the_results": {"notes": ["In the calculated order, spins are opposed in 2/3 of the Gd–Gd pairs at 3.59 Å. The real crystal's pattern can be another.", "It isn't an altermagnet, since a translation takes one spin's atoms to the other's, which makes the two spins' bands the same at every k-point. None of the orders that were searched is one.", "The remaining notes are on the crystal's structure and ground state.", "In its magnetic order, a distortion strains the crystal by up to 0.3%, which is averaged out in the structure that is given."]}}